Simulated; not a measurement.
{"formula": "Sr5Ga2Sn5", "space_group": "C2/m", "property": "Mössbauer parameters", "of": {"nucleus": "119Sn"}, "method": {"name": "r²SCAN", "program": "dft", "known_error": "In our tests its isomer shifts missed 27 measured ones by 0.12 mm/s on average, and its splittings were typically a quarter off, and too large for tin(II)."}, "notes": ["The parameters are for atoms at rest. Velocities are for the γ ray of 23.87 keV. The splitting has the sign of eQVzz, for the excited level's tabulated quadrupole moment Q of −132 mb (Stone, IAEA, INDC(NDS)-0833, 2021). A site's number counts its element's sites in the structure's order.", "The isomer shift is against CaSnO₃ or SnO₂, from the density at the nucleus by a straight line that is fitted to the measured shifts of 27 sites. How well it ranks similar crystals hasn't been tested.", "Spin–orbit coupling is left out, which can move the gradients at and beside Sn. In our tests it moved some heavy elements' by next to nothing, and Bi's in Bi₂Se₃ by over half.", "Where the asymmetry is near 1, the signs and Vzz's axis say little."], "structure": {"cell": {"a": 17.474, "b": 4.316, "c": 12.883, "beta": 127.11}, "sites": [["Sr", "2a", 0, 0, 0], ["Sr", "4i", 0.31, 0, 0.4163], ["Sr", "4i", 0.3808, 0, 0.1848], ["Ga", "4i", 0.3785, 0, 0.7447], ["Sn", "2c", 0, 0, 0.5], ["Sn", "4i", 0.0722, 0, 0.3216], ["Sn", "4i", 0.2976, 0, 0.8636]], "relaxed_in": "r²SCAN", "starting_structure": "a calculated one from the Alexandria database"}, "values": {"sites": {"Sn1": {"isomer_shift_mm_per_s": 2.53, "quadrupole_splitting_mm_per_s": -2.07, "Vzz_1e21_V_per_m2": 22.6, "asymmetry": 0.81, "Vzz_axis": "towards a neighbouring Sn"}, "Sn2": {"isomer_shift_mm_per_s": 1.96, "quadrupole_splitting_mm_per_s": 0.76, "Vzz_1e21_V_per_m2": -9.1, "asymmetry": 0.29, "Vzz_axis": "at 85° to its shortest bond (to Ga)"}, "Sn3": {"isomer_shift_mm_per_s": 2.11, "quadrupole_splitting_mm_per_s": -0.94, "Vzz_1e21_V_per_m2": 10.8, "asymmetry": 0.57, "Vzz_axis": "along b"}}, "mean_isomer_shift_mm_per_s": 2.14}, "ground_state": {"method": "r²SCAN", "program": "dft", "energy_above_hull_meV_per_atom": 95, "magnetic_order": "none"}, "notes_on_the_results": {"notes": ["By Löwdin's projections, Sn1's valence shell holds 1.52 s and 2.70 p electrons, of which the p orbital along the axis of Vzz holds 0.68 electrons, and the two across it 1.01 each on average; Sn2's valence shell holds 1.27 s and 2.93 p electrons, of which the p orbital along the axis of Vzz holds 1.13 electrons, and the two across it 0.90 each on average; Sn3's valence shell holds 1.37 s and 2.96 p electrons, of which the p orbital along the axis of Vzz holds 0.93 electrons, and the two across it 1.01 each on average. These counts move charge from anions to cations, so they compare only between sites with like neighbours, and to about 0.03 electron. In our tests such counts followed large changes of a gradient, but not always those of about 10%. In a few test crystals an s electron was worth about +3.6 mm/s of shift, and a p electron −0.4."]}, "run_times": {"this_property": ["r²SCAN single point with electric field gradients, 2 runs (12 atoms): 16 s (240 k-points) and 26 s (540 k-points) on 16 vCPUs (AMD EPYC).", "r²SCAN single point (12 atoms, 240 k-points): 19 s on 16 vCPUs (AMD EPYC).", "Together these used 16 vCPU-minutes."]}}